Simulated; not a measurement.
{"material": "amorphous SiO₂/largely crystalline HfO₂ with an oxide layer of 75% Lu and 25% Gd", "family": "dipole layers between amorphous silica and largely crystalline hafnia", "design": {"dopant": "Lu", "codopant": "Gd", "share": 25}, "added_cations_1e14_per_cm2": {"Gd": 1.81, "Lu": 5.44}, "method": "Learned potentials made this structure. NEP89 quenched the two films, and PET-MAD relaxed them, and then, with every mass set to 25 u, melted the middle of the stack at 5000 K, held it at 3200 K for 4.5 ps, cooled it to 1400 K in 9 ps and then to 100 K, and relaxed it. r²SCAN in VASP at 420 eV (PAW, Γ point, dipole correction) then relaxed it for up to 12 steps, towards 0.12 eV/Å. Atoms tagged 0 stayed where the potentials put them, and those tagged 2 moved as one body. A threshold shift is the vacuum step of a blank, which is the same stack with a layer of HfO₂, less this stack's. The learned potential is poor for open 4f shells, so it melted Y in place of Gd, and only the DFT relaxation tells the two apart. There Gd is trivalent, with its 4f electrons held in the core, so their levels are left out of the gap. Our DFT code has no PAW file of Eu, Gd or Yb with 4f in the core, so VASP calculated these cells. The undoped ones are our DFT code's.", "check_against_measurements": "This method missed its check: for six elements, differences between mean shifts were 0.32 V off, where 0.25 was allowed and predicting no change gives 0.44. That supports a large change's direction, and not its size. The other quantities are unchecked. Measured with Gd alone, in other stacks: about −0.35 V from a cap of unknown dose, though +0.11 V without the gate's silicon overlayer (Caraveo-Frescas et al., Applied Physics Letters, 2012). No measured shift was compared for Lu.", "limits": "There is no silicon channel, gate metal or fixed charge, and the layer was put at the interface by hand. The potentials have no explicit long-range electrostatics. PET-MAD's energies favour large dipoles more than r²SCAN's do, so it probably exaggerates differences between layers. The slab's free faces can set its gap. The melt's height is fixed by an assumed volume for each oxide, which the added thickness mostly repeats.", "note": "This is one small glass. Its step scatters from glass to glass by 0.6 to 1.2 V, depending on the layer, so only the mean of many is a prediction. A state's shares are of its weight inside VASP's PAW spheres, and another division would give other shares.", "zero_of_the_shifts": "The blank only adds HfO₂ to HfO₂, which should shift nothing, yet its vacuum step lies 0.26 ± 0.05 V from that of the stack with no layer, for an unknown cause. So the zero of these shifts is unsure by about that much, and those from the blank were mostly more negative than the measured ones.", "threshold_shift_of_all_cells_V": {"mean": -0.373, "standard_error": 0.072, "cells": 128, "mean_from_the_stack_with_no_layer": -0.108}, "r2SCAN": {"vacuum_step_hafnia_less_silica_eV": -1.777, "slab_gap_eV": 3.251, "highest_filled_state_shares": {"O": 0.97, "Si": 0.01, "Hf": 0.0, "Lu": 0.02, "Gd": 0.0}, "lowest_empty_state_shares": {"O": 0.17, "Si": 0.0, "Hf": 0.79, "Lu": 0.01, "Gd": 0.03}, "threshold_shift_V": 0.893, "largest_force_left_eV_per_angstrom": 0.225, "dopants": {"Gd": {"effective_coordination_number": 5.68, "oxygen_bond_angstrom": 2.314, "share_of_its_oxygens_on_Si": 0.25, "share_of_its_oxygens_on_Hf": 0.83}, "Lu": {"effective_coordination_number": 5.42, "oxygen_bond_angstrom": 2.183, "share_of_its_oxygens_on_Si": 0.62, "share_of_its_oxygens_on_Hf": 0.59}}, "Si_O_Si_bridges": 37, "oxygens_on_one_Si": 22, "O_O_bonds": 0}, "structure_from_the_learned_potentials": {"cell_angstrom": [10.5, 10.5, 29.0], "elements": "O Si O O O O Si O O O Si O O Si O O Si Si Si O O Si O O O Si Si O Si O O O Si O O Si Si O O Si O Si O Si O O O O Si Si O O Si O O Si O O Si O O O O O O O Si O O O Si O O O Hf O O O O O Hf O O Hf O O Hf O O O Hf O O O Hf O O O Hf O Hf O O O O O O O O O O O Hf O O Hf Hf Hf O O Hf O O Hf Hf Hf Hf Hf Hf Hf O O O Hf Hf Hf O O O O O O Hf O O O Lu O O O Lu Lu O O O Lu O O Lu Gd Gd O O Lu", "tags": "01001000101100110111010010110011010010011000100000010010000101110110111111221222111211221221211221211122211212222211212222212122211111112111121211111111111111111111", "positions_angstrom": [[7.891, 5.193, 6.446], [9.292, 1.579, 10.606], [6.822, 0.282, 8.176], [1.609, 0.13, 8.126], [1.126, 10.002, 14.133], [0.536, 1.276, 6.004], [8.693, 3.921, 7.11], [8.406, 7.182, 8.147], [10.47, 4.167, 17.676], [0.491, 7.145, 8.039], [8.587, 9.171, 10.942], [7.842, 1.888, 9.952], [2.058, 3.404, 5.496], [9.74, 7.282, 9.086], [9.87, 6.164, 10.275], [7.181, 9.109, 10.088], [4.563, 2.6, 8.384], [9.096, 4.669, 16.934], [1.435, 3.586, 13.396], [5.842, 6.638, 12.65], [5.439, 8.671, 7.879], [4.561, 6.039, 11.934], [3.94, 5.146, 5.357], [1.858, 6.798, 5.766], [0.717, 5.02, 13.54], [4.308, 0.776, 6.056], [5.37, 3.032, 12.408], [1.052, 10.404, 18.581], [6.03, 9.64, 9.029], [7.02, 7.79, 5.973], [3.383, 8.355, 14.824], [4.669, 1.659, 11.927], [7.302, 1.797, 8.442], [4.564, 6.085, 10.258], [4.41, 7.724, 5.611], [0.564, 7.515, 6.443], [4.427, 9.192, 15.707], [9.622, 7.086, 5.815], [4.414, 2.258, 5.307], [2.617, 3.397, 10.418], [9.723, 8.711, 9.873], [1.221, 1.483, 8.928], [6.127, 2.892, 8.482], [3.434, 6.524, 6.093], [9.25, 4.861, 15.344], [3.928, 3.719, 7.43], [5.436, 10.142, 5.698], [4.317, 1.161, 7.647], [8.194, 6.815, 6.567], [3.628, 3.622, 5.841], [8.135, 2.38, 7.158], [5.702, 9.844, 12.566], [0.884, 2.815, 6.425], [3.536, 6.479, 7.703], [10.177, 1.225, 9.307], [1.424, 10.497, 6.504], [8.848, 4.271, 8.671], [2.868, 0.084, 5.768], [5.616, 8.594, 6.262], [9.676, 2.899, 11.403], [0.703, 9.109, 6.186], [4.451, 0.254, 15.217], [2.332, 4.824, 9.645], [4.89, 10.255, 10.022], [10.112, 3.799, 6.337], [4.072, 2.968, 9.871], [3.228, 6.265, 9.294], [1.507, 2.741, 7.941], [3.164, 6.708, 12.479], [0.61, 7.536, 12.866], [4.619, 0.025, 11.629], [2.258, 7.306, 10.001], [2.61, 3.344, 14.529], [9.997, 9.411, 20.345], [10.092, 0.831, 22.164], [8.344, 10.214, 21.877], [6.252, 5.144, 15.583], [6.592, 9.892, 23.688], [8.343, 7.491, 21.685], [8.34, 2.241, 21.677], [6.205, 4.951, 17.562], [1.602, 6.872, 18.201], [8.582, 5.434, 12.717], [4.841, 8.745, 23.266], [1.993, 3.231, 18.981], [8.424, 8.864, 18.008], [1.341, 8.747, 23.269], [1.34, 4.968, 21.879], [7.667, 10.222, 14.48], [4.841, 10.215, 21.874], [8.341, 3.492, 23.263], [5.652, 3.552, 19.172], [8.342, 4.966, 21.877], [8.082, 2.248, 14.707], [8.457, 10.164, 19.436], [3.093, 2.2, 23.633], [3.096, 7.451, 23.642], [3.113, 5.388, 19.995], [6.592, 6.08, 22.168], [6.88, 0.521, 17.087], [6.471, 1.109, 15.21], [8.522, 8.301, 12.279], [4.839, 4.967, 21.878], [6.588, 7.452, 23.636], [6.59, 2.2, 23.631], [7.955, 3.621, 17.506], [2.064, 3.862, 11.876], [4.838, 7.492, 21.682], [3.467, 1.266, 19.933], [4.839, 2.241, 21.677], [10.088, 2.198, 23.636], [1.341, 10.216, 21.876], [3.091, 0.831, 22.162], [1.338, 7.494, 21.687], [9.14, 1.376, 18.67], [7.464, 7.747, 16.776], [8.343, 8.744, 23.268], [9.711, 6.441, 13.863], [3.09, 9.893, 23.689], [1.338, 2.243, 21.679], [4.84, 3.492, 23.263], [10.093, 9.891, 23.692], [10.089, 7.449, 23.645], [1.193, 5.137, 19.073], [10.091, 6.082, 22.171], [2.287, 8.637, 13.198], [1.34, 3.494, 23.265], [6.593, 0.829, 22.161], [3.09, 6.082, 22.17], [6.936, 2.026, 18.284], [10.412, 6.282, 20.051], [2.566, 1.379, 17.117], [6.761, 0.722, 19.906], [3.85, 3.298, 19.951], [0.919, 8.212, 19.754], [3.01, 10.475, 18.51], [6.59, 4.64, 23.691], [4.165, 5.124, 17.334], [0.713, 2.163, 13.502], [5.626, 2.731, 16.739], [0.177, 1.429, 16.034], [10.091, 4.639, 23.693], [0.59, 1.813, 17.859], [3.089, 4.64, 23.693], [6.024, 6.907, 18.08], [4.477, 4.403, 12.324], [6.797, 8.356, 13.487], [5.887, 8.473, 15.636], [3.142, 9.972, 12.026], [8.312, 5.996, 17.479], [1.27, 6.059, 11.388], [4.368, 3.972, 15.513], [9.08, 0.206, 11.511], [8.429, 7.498, 15.029], [5.55, 2.797, 14.051], [8.426, 4.444, 10.69], [3.971, 9.107, 17.287], [1.894, 1.944, 10.297], [2.133, 1.177, 14.994], [9.579, 0.724, 14.054], [3.851, 7.084, 18.445], [2.846, 8.74, 19.658], [6.845, 3.487, 11.966], [7.491, 4.142, 14.063]]}, "structure_after_r2SCAN": {"cell_angstrom": [10.5, 10.5, 29.0], "elements": "O Si O O O O Si O O O Si O O Si O O Si Si Si O O Si O O O Si Si O Si O O O Si O O Si Si O O Si O Si O Si O O O O Si Si O O Si O O Si O O Si O O O O O O O Si O O O Si O O O Hf O O O O O Hf O O Hf O O Hf O O O Hf O O O Hf O O O Hf O Hf O O O O O O O O O O O Hf O O Hf Hf Hf O O Hf O O Hf Hf Hf Hf Hf Hf Hf O O O Hf Hf Hf O O O O O O Hf O O O Lu O O O Lu Lu O O O Lu O O Lu Gd Gd O O Lu", "tags": "01001000101100110111010010110011010010011000100000010010000101110110111111221222111211221221211221211122211212222211212222212122211111112111121211111111111111111111", "positions_angstrom": [[7.891, 5.193, 6.446], [9.286, 1.589, 10.586], [6.822, 0.282, 8.176], [1.609, 0.13, 8.126], [1.178, 9.956, 14.117], [0.536, 1.276, 6.004], [8.693, 3.921, 7.11], [8.406, 7.182, 8.147], [10.482, 4.246, 17.555], [0.491, 7.145, 8.039], [8.605, 9.175, 10.906], [7.83, 1.884, 9.955], [2.058, 3.404, 5.496], [9.74, 7.282, 9.086], [9.87, 6.168, 10.281], [7.192, 9.104, 10.078], [4.563, 2.6, 8.384], [9.138, 4.689, 16.779], [1.491, 3.586, 13.344], [5.834, 6.713, 12.599], [5.439, 8.671, 7.879], [4.564, 6.037, 11.935], [3.94, 5.146, 5.357], [1.858, 6.798, 5.766], [0.692, 4.984, 13.455], [4.308, 0.776, 6.056], [5.37, 3.015, 12.423], [1.119, 10.385, 18.33], [6.03, 9.64, 9.029], [7.02, 7.79, 5.973], [3.392, 8.317, 14.827], [4.641, 1.668, 11.915], [7.302, 1.797, 8.442], [4.55, 6.061, 10.263], [4.41, 7.724, 5.611], [0.564, 7.515, 6.443], [4.499, 9.175, 15.614], [9.622, 7.086, 5.815], [4.414, 2.258, 5.307], [2.617, 3.408, 10.375], [9.74, 8.727, 9.84], [1.221, 1.483, 8.928], [6.127, 2.892, 8.482], [3.434, 6.524, 6.093], [9.247, 4.861, 15.194], [3.928, 3.719, 7.43], [5.436, 10.142, 5.698], [4.317, 1.161, 7.647], [8.194, 6.815, 6.567], [3.628, 3.622, 5.841], [8.135, 2.38, 7.158], [5.848, 9.942, 12.568], [0.884, 2.815, 6.425], [3.536, 6.479, 7.703], [10.172, 1.239, 9.292], [1.424, 10.497, 6.504], [8.848, 4.271, 8.671], [2.868, 0.084, 5.768], [5.616, 8.594, 6.262], [9.664, 2.912, 11.383], [0.703, 9.109, 6.186], [4.547, 0.224, 15.108], [2.318, 4.832, 9.602], [4.906, 10.249, 10.043], [10.112, 3.799, 6.337], [4.077, 2.979, 9.868], [3.227, 6.269, 9.282], [1.507, 2.741, 7.941], [3.156, 6.688, 12.473], [0.64, 7.507, 12.821], [4.683, 0.031, 11.652], [2.263, 7.308, 10.007], [2.645, 3.36, 14.504], [10.014, 9.551, 20.174], [10.036, 1.09, 21.848], [8.288, 10.474, 21.562], [6.141, 4.994, 15.553], [6.536, 10.152, 23.373], [8.287, 7.75, 21.369], [8.284, 2.5, 21.362], [6.356, 4.96, 17.529], [1.648, 6.859, 17.964], [8.516, 5.418, 12.655], [4.785, 9.004, 22.95], [2.001, 3.357, 18.666], [8.691, 8.764, 17.9], [1.285, 9.006, 22.954], [1.285, 5.228, 21.564], [7.782, 10.119, 14.493], [4.785, 10.475, 21.559], [8.285, 3.751, 22.948], [5.967, 3.615, 19.091], [8.286, 5.225, 21.562], [8.09, 2.205, 14.586], [8.448, 10.158, 19.254], [3.037, 2.459, 23.318], [3.04, 7.71, 23.326], [3.074, 5.47, 19.796], [6.536, 6.339, 21.853], [7.146, 0.426, 17.039], [6.581, 1.006, 15.171], [8.567, 8.292, 12.24], [4.783, 5.227, 21.563], [6.532, 7.711, 23.321], [6.535, 2.459, 23.316], [8.018, 3.603, 17.263], [2.133, 3.906, 11.843], [4.782, 7.752, 21.366], [3.449, 1.46, 19.639], [4.783, 2.501, 21.362], [10.032, 2.458, 23.321], [1.285, 10.476, 21.561], [3.035, 1.09, 21.847], [1.282, 7.754, 21.372], [9.262, 1.383, 18.624], [7.56, 7.793, 16.68], [8.287, 9.004, 22.952], [9.697, 6.416, 13.742], [3.034, 10.152, 23.374], [1.282, 2.503, 21.364], [4.784, 3.751, 22.948], [10.037, 10.15, 23.377], [10.033, 7.708, 23.33], [1.151, 5.232, 18.951], [10.035, 6.341, 21.856], [2.317, 8.57, 13.185], [1.284, 3.754, 22.95], [6.537, 1.088, 21.846], [3.034, 6.342, 21.855], [7.069, 2.034, 18.167], [10.334, 6.501, 19.758], [2.636, 1.389, 16.943], [6.736, 0.76, 19.7], [3.928, 3.508, 19.424], [0.849, 8.376, 19.384], [3.093, 10.513, 18.352], [6.535, 4.9, 23.376], [4.26, 4.782, 17.583], [0.842, 2.119, 13.38], [5.672, 2.484, 16.736], [0.239, 1.489, 15.91], [10.035, 4.899, 23.378], [0.663, 1.844, 17.717], [3.033, 4.9, 23.378], [6.074, 6.92, 17.925], [4.538, 4.421, 12.368], [6.848, 8.357, 13.421], [5.944, 8.428, 15.524], [3.248, 9.915, 12.106], [8.317, 5.992, 17.343], [1.287, 6.05, 11.342], [4.408, 3.718, 15.616], [9.092, 0.208, 11.485], [8.443, 7.436, 14.944], [5.564, 2.726, 14.058], [8.413, 4.442, 10.673], [4.121, 9.157, 17.212], [1.89, 1.955, 10.297], [2.179, 1.144, 14.861], [9.648, 0.679, 13.944], [3.877, 7.114, 18.349], [2.82, 8.787, 19.444], [6.854, 3.446, 11.966], [7.473, 4.108, 14.02]]}, "run_times": ["melt and quench of 2 cells with the learned potential PET-MAD, 64 runs (164 atoms): 4,223 to 5,994 s each on 4 vCPUs (AMD EPYC).", "r²SCAN relaxation in VASP, 128 runs (164 atoms): 2,207 to 19,687 s each on 16 vCPUs (AMD EPYC, Intel Xeon).", "HSE06 single point in VASP, 4 runs (164 atoms): 1,446 to 2,193 s each on 16 vCPUs (AMD EPYC)."]}